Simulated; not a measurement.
{"formula": "Gd3NbO7", "space_group": "C222_1", "property": "barrier to an ion's migration", "of": {"ion": "Gd", "charge": 3, "mechanism": "vacancy", "path": "the easiest"}, "method": {"name": "r²SCAN in a supercell, on paths from nudged elastic bands in the learned potential PET-OMat", "program": "The DFT code, with UPET 0.3.1 and ASE 3.30 for the paths", "known_error": ""}, "notes": ["The barrier is the least energy, above the lowest form of one isolated vacancy, at which the hops that were found join into an endless path. The energy to make the vacancy, its binding to other defects, and zero-point motion are left out.", "The potential's own figures come from structures that the learned potential PET-OMat relaxed and DFT didn't. The potential was trained on PBE, and has no notion of charge.", "The limiting hop is that of DFT's path, and needn't be the one that sets the potential's own barrier.", "Within one search, any second potential only recalculates the energies, with no atom moved, and its figures aren't given here.", "An element's sites are numbered in the order in which the structure lists them.", "The search follows a limited number of forms and hops, and can miss a lower path.", "Fixed settings of the search for hops, unless a run says otherwise: BFGS relaxes the defect's forms to 0.015 eV/Å or for 150 steps, whichever comes first. Each hop is first relaxed halfway along, in up to 5 of the roomiest ways past the atoms in between. Only hops that may bear on a barrier, and a few more, get a band, by one of those ways. Another way gets one only if its middle lies below that band's top, so a lower way can be missed. A band starts with 5 to 9 images between its ends, and has springs of 1 eV/Å² and the improved tangent. FIRE moves it to 0.3 eV/Å or for 25 steps, and then, with its top image climbing and looser limits for the others, to 0.04 eV/Å or for 80 steps. A band that passes a resting place is split there. A top image that hasn't settled is then moved on its own, by BFGS. A hop is given up if its ends relax to other places, if over 0.12 eV/Å is left on its top image, or if an atom jumps over 2.2 Å between images. In a larger cell BFGS relaxes each form and saddle to 0.01 eV/Å or for 110 steps, with a saddle kept from moving along its unstable mode, or along its band if none is found. It counts as lost there if its fastest atom's distance to one of its 4 nearest neighbours changes by over 0.3 Å. Any band still running 120 minutes into the search is stopped, and so is any relaxation at 180 minutes.", "Fixed settings of the denser bands in PET-OMat: up to 12 hops that still have no saddle, and may decide the easiest path or the barrier that was asked for, get such bands from two starts, and keep the lower. Those have 7 to 35 images between their ends, whatever number the run has set, and springs of 5 eV/Å². FIRE moves them whole for up to 250 steps, and only then do their top images climb, by BFGS. They are given up 220 minutes into the search, and in this potential the search's other two limits on time are 180 minutes longer than usual.", "Fixed settings of DFT's correction of a hop: it takes up to 10 quasi-Newton steps, which start from the potential's force constants and move no atom over 0.2 Å. They end once the next is predicted to change the energy by under 0.02 eV, or 0.06 after the last that is allowed, and that change is added. A saddle whose first forces reach 0.15 eV/Å (rms) is also tested by a step off it, if any step is left.", "The remaining notes are on the crystal's structure and ground state.", "In a wide-gap oxide of Ti, V, Nb, Ta, Mo or W, the gap in r²SCAN is typically 0 to 15% below the measured edge of absorption, by our tests.", "r²SCAN can choose the wrong magnetic order, or give one to a crystal that really has none."], "caution": "Some of these results are doubtful; see the notes after them.", "structure": {"cell": {"a": 7.6, "b": 10.618, "c": 7.522}, "sites": [["Gd", "4a", 0.0347, 0, 0], ["Gd", "8c", 0.2325, 0.2685, 0.7593], ["Nb", "4a", 0.5023, 0, 0], ["O", "4b", 0, 0.1288, 0.25], ["O", "4b", 0, 0.5654, 0.25], ["O", "4b", 0, 0.8612, 0.25], ["O", "8c", 0.1763, 0.373, 0.0439], ["O", "8c", 0.2041, 0.3778, 0.4772]], "relaxed_in": "r²SCAN", "starting_structure": "a calculated one from the Materials Project"}, "values": {"barrier_eV": 2.35, "path_crosses_the_crystal": "along c", "hops_calculated_in_DFT": [{"between": "Gd1 and Gd2", "length_Å": 3.82, "saddle_above_the_lowest_form_eV": 2.12}, {"between": "Gd2 and Gd2", "length_Å": 4.07, "direction": "along a", "saddle_above_the_lowest_form_eV": 2.35}, {"between": "Gd2 and Gd2", "length_Å": 3.79, "saddle_above_the_lowest_form_eV": 2.37}, {"between": "Gd1 and Gd2", "length_Å": 3.6, "direction": "along ⟨111⟩", "saddle_above_the_lowest_form_eV": 2.42}], "energy_above_the_lowest_form_eV": {"Gd1": 0.0, "Gd2": 0.38}, "neighbours_of_the_moving_ion": {"at_the_limiting_saddle": "5 O at 2.06 to 2.34 Å, 1 more O at 2.81 Å and 2 Nb at 3.05 Å", "nearest_other_atom_there": "Gd at 3.74 Å", "nearest_O_there_had_they_not_moved": "1.80 to 2.46 Å", "nearest_O_when_it_is_on_its_lattice_site": "7 at 2.24 to 2.50 Å"}, "by_the_learned_potential_alone": {"barrier_without_size_correction_eV": null, "energies_along_the_limiting_hop_without_size_correction_eV": [0.14, 0.41, 1.41, 1.99, 2.04, 1.98, 1.32, 0.37, 0.14], "limiting_hop_bows_by_Å": 0.7}}, "ground_state": {"method": "r²SCAN", "program": "dft", "energy_above_hull_meV_per_atom": 0, "magnetic_order": "antiferromagnetic", "kind_of_order_is_decided_in_this_method": false}, "notes_on_the_results": {"notes": ["The supercell has 88 atoms and repeats every 10.7 Å, with the crystal's lattice held. The vacancy is made by removing Gd³⁺, against a uniform background charge, so no polaron goes with it. A real vacancy may take a lower charge than that.", "As the potential relaxes it in this supercell, without DFT, the vacancy is lowest at Gd1. It is 0.14 eV higher at Gd2.", "The barrier isn't corrected for the strain between the defect and its periodic copies, which is often worth 0.1 eV. The potential's correction, from a cell of 176 atoms (13.1 Å), wasn't applied, since the potential misses r²SCAN's energy for a form or saddle here by over 0.2 eV. With the larger cell's energies, the potential's own barrier would go from 1.88 to 1.99 eV. No elastic band was run there, and its forms and saddles were only relaxed again, so one of them may have turned into another. By a sum over point charges, the charge's interaction with its copies makes the barrier too high by about 1.7 eV divided by the static permittivity, which wasn't calculated.", "The supercell's net moment is 7.0 μB with the vacancy at rest, and 7.0 at the saddle, where the moving Gd has 6.7. Each was started from one pattern of spins, and other states of the spins or orbitals, which weren't searched, could shift the barrier. Hops that differ only in the spins of their two sites count as one, so another of them may be lower.", "On the potential's vacancy and saddle, r²SCAN found forces of 0.10 eV/Å (rms). Relaxing them in r²SCAN moved atoms by up to 0.09 Å. That took 1 step for the vacancy and 1 step for the saddle.", "Of 10 candidate hops, the potential has a finished band for 8. With no correction for the cell's size, it has the limiting hop's top at 2.04 eV. The lowest hops that this calculation left to the potential are one from Gd1 to Gd2, of 4.01 Å along ⟨111⟩, with its top at 2.69 eV; one from Gd2 to Gd2, of 3.54 Å along a, at 2.69 eV; one from Gd1 to Gd1, of 3.80 Å in the ac plane, at 2.81 eV. Those with no finished band include one from Gd2 to Gd2, of 5.32 Å, whose roughly relaxed middle lies at 4.35 eV.", "Joining hops into one network in all three directions takes 2.42 eV, by a calculation that rests partly on structures which only the potential relaxed.", "The potential's own barrier has no value, since the vacancy's forms shift against each other by 0.17 eV between supercells of 88 and 176 atoms. Taken as they stand, its energies give 1.88 eV in this supercell. PET-OMat takes no spins as input, and learned mostly from parallel ones.", "The remaining notes are on the crystal's structure and ground state.", "The magnetic order is undecided, since the lowest states are too close to rank with confidence.", "The gap depends on the order: in r²SCAN and on the same k-points, another state, with a net moment of 7.0 μB per formula unit, has a gap that is 0.16 eV narrower."]}, "run_times": {"this_property": ["The learned potential PET-OMat, relaxations and nudged elastic bands for a vacancy's hops, then single points of the smaller cell in MACE-MPA-0 (87 atoms, at least 8 paths, minima and saddles relaxed again with 175 atoms): 28 min on 16 vCPUs (AMD EPYC).", "The learned potential PET-OMat, finite-difference Hessian to precondition DFT's steps, 6 runs (87 atoms): 52 s to 1.9 min each on 4 vCPUs (AMD EPYC), summing to 9.3 min.", "r²SCAN single point, 13 runs (87 atoms, 1 k-point, spin-polarised, charged cell): 16 to 43 s each on 16 vCPUs, summing to 6.0 min.", "Together these used 9.7 vCPU-hours."]}}